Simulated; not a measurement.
{"formula": "Bi2CoO5", "space_group": "C2/c", "property": "refractive index and optical absorption", "method": {"name": "r²SCAN+U by independent particles, moved to HSE06's gap, without excitons, local fields, phonons or spin–orbit coupling", "program": "dft", "known_error": "We have no test on magnets, and in our tests on 54 other crystals with direct gaps over 1.2 eV, it missed the refractive index measured below the gap by 3% on average."}, "notes": ["HSE06 can hold up moments and open a false gap in a compound that is really a metal, as many with one d electron or a mixed valence are.", "The onsets share the error of HSE06's gap. In our tests on 44 magnetic insulators of 3d metals, HSE06 missed the measured gap, mostly an edge of absorption, by 0.7 eV on average, and was usually too wide.", "The remaining notes are on the crystal's structure and ground state.", "A non-collinear magnetic order, of which none was calculated, may be lower.", "In our tests on oxides, the gap in r²SCAN with a U missed measured ones by 0.5 eV on average, and was about as often too wide as too narrow.", "r²SCAN+U can choose the wrong magnetic order, or give one to a crystal that really has none."], "caution": "Some of these results are doubtful; see the notes after them.", "values": {"refractive_index_at_long_wavelengths": 3.37, "electronic_permittivity": 11.7, "refractive_index_at_589_nm": 2.4, "refractive_index_at_589_nm_by_polarisation": {"at 28° from c": 2.0, "at 61° from a": 2.57, "along b": 2.61}, "birefringence_at_long_wavelengths": 1.304, "birefringence_at_589_nm": 0.613, "abbe_number": null, "onset_of_direct_absorption_at_1_per_μm_eV": 0.59, "onset_above_band_gap_eV": 0.0, "onset_of_direct_absorption_at_10_per_μm_eV": 0.88, "direct_absorption_at_589_nm_per_μm": 14, "efficiency_of_an_ideal_solar_cell_0.5_μm_thick_by_direct_absorption_percent": 18.7}, "structure": {"cell": {"a": 15.696, "b": 6.93, "c": 10.835, "beta": 123.01}, "sites": [["Bi", "8f", 0.0365, 0.2309, 0.4801], ["Bi", "8f", 0.1413, 0.38, 0.8468], ["Co", "8f", 0.1974, 0.1152, 0.3059], ["O", "8f", 0.0106, 0.3614, 0.8822], ["O", "8f", 0.0957, 0.0263, 0.1154], ["O", "8f", 0.1289, 0.3063, 0.3291], ["O", "8f", 0.1837, 0.367, 0.684], ["O", "8f", 0.2125, 0.0869, 0.9321]], "relaxed_in": "r²SCAN+U (U = 2.3 eV on Co)", "starting_structure": "a calculated one from the Alexandria database"}, "ground_state": {"method": "r²SCAN+U", "program": "dft", "energy_above_hull_meV_per_atom": 133, "magnetic_order": "antiferromagnetic"}, "notes_on_the_results": {"notes": ["Every transition is moved up by 0.35 eV, which makes the least direct gap 0.59 eV, as in HSE06. That is also its band gap.", "The transition across r²SCAN+U's least direct gap is weak: its Kane energy 2|p|²/m is 0.37 eV, as a mean over polarisations. No transition at that point up to 3.0 eV higher has a mean Kane energy of 1 eV.", "Some polarisation reaches 1 per μm at 0.59 eV, and at 0.78 eV all of them do, a spread of 0.18 eV. The first polarisation lies at 56° from a and the last at 20° from c, 87° apart.", "Up to 8 eV, the mean ε₂, smoothed by 0.1 eV, has peaks of 11 at 1.1 eV, 4.1 at 2.3 eV and 5.7 at 6.0 eV.", "Light of 589 nm lies above the direct gap, so the index there is the real part of a complex one, which we haven't tested and which can change fast with the wavelength. The mean index doesn't rise from 656 nm to 486, where it is 2.30 and 1.99, so it has no Abbe number.", "The mean indices, the absorption, its onsets and the efficiency are from n and k averaged over the three principal polarisations, whose permittivities are the eigenvalues of the complex tensor. The electronic permittivity is the mean of those eigenvalues in the static limit, and so needn't be the mean index squared. At 589 nm the three polarisations have indices of 2.10, 2.48 and 2.61, and coefficients 4πk/λ of 17, 14 and 13 per μm. The principal polarisations aren't all linear here, so their indices differ from those of linear ones, which give the birefringence. The onsets that are given for single polarisations are for linear ones, which needn't be these. Where the polarisations differ much, a real film or powder can be far from their mean, depending on its grains' size and orientation.", "Sunlight (AM1.5G) offers 62.5 mA/cm² above the band gap of 0.59 eV, of which a film 500 nm thick on a mirror, with no reflection at its front, absorbs 62.4. With only the radiative loss of a perfect absorber with that gap, a film's efficiency would be 18.7%. That is as uncertain as the absorption near the edge.", "The shift exceeds the gap that it corrects, so the strength of the absorption near the edge is uncertain. Where that absorption is strong, the index is uncertain too, even at long wavelengths. In a magnet one shift for all transitions is crude, and those within an ion's own shell, which colour many such crystals, are missing. If p, d or f levels of Bi form a band edge, spin–orbit coupling mixes them, which can brighten a weak or forbidden transition, though not one that parity forbids, and can shrink the spread between polarisations.", "The remaining notes are on the crystal's structure and ground state.", "The ground state's band edges weren't searched for again with spin–orbit coupling, so its gap with that may be too wide."]}, "run_times": {"this_property": ["HSE06 single point with band energies, 3 runs (64 atoms, 9 k-points, spin-polarised): from 85 s (bands at 1 k-point) to 3.5 min (bands at 7 k-points) on 32 vCPUs, summing to 6.6 min.", "PBEsol+U single point, 2 runs (64 atoms, 4 k-points, spin-polarised): 22 to 35 s each on 4 vCPUs (AMD EPYC).", "PBEsol+U search for the lowest filling of the orbitals (64 atoms, 4 k-points, spin-polarised, light settings): 2.5 min on 16 vCPUs (AMD EPYC).", "r²SCAN+U single point with independent-particle optics (64 atoms, 50 k-points, 551 bands, k·p interpolation between the k-points, spin-polarised): 6.6 min on 16 vCPUs (AMD EPYC).", "r²SCAN+U single point with independent-particle optics (64 atoms, 50 k-points, 1 k-point for the optics, 114 empty bands, spin-polarised): 4.2 min on 16 vCPUs (AMD EPYC).", "Together these used 7.1 vCPU-hours."]}}